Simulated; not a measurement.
{"formula": "In7AlSb8", "space_group": "F-43m", "property": "spin–orbit splittings at the band edges", "method": {"name": "r²SCAN with spin–orbit coupling", "program": "dft", "known_error": "In our tests on 11 semiconductors with no atom heavier than tellurium, r²SCAN's split-off energies were typically 5% under the measured ones (in Carrier and Wei, arXiv:cond-mat/0403409), while its gaps are usually too narrow, and its spin splittings have had only one test against measurement (Sakano et al., arXiv:1205.3005)."}, "notes": ["The bands, and so the gap, were made self-consistent with spin–orbit coupling, with no atom moved.", "The remaining notes are on the crystal's structure and ground state.", "The ground state's two gaps alone don't show whether spin–orbit coupling has inverted the bands.", "With spin–orbit coupling a gap in r²SCAN+rVV10 is usually too narrow, unless the bands are inverted, so it needn't be nearer the real one than the gap without."], "caution": "Some of these results are doubtful; see the notes after them.", "structure": {"cell": {"a": 12.947}, "sites": [["In", "4a", 0, 0, 0], ["In", "24g", 0.0008, 0.25, 0.25], ["Al", "4b", 0.5, 0.5, 0.5], ["Sb", "16e", 0.3792, 0.3792, 0.3792], ["Sb", "16e", 0.875, 0.875, 0.875]], "relaxed_in": "r²SCAN+rVV10", "starting_structure": "an ordered model of a disordered alloy, made by putting other elements into a structure from the Materials Project or the Crystallography Open Database and relaxing it with the learned potential PET-OMat"}, "values": {"r²SCAN_gap_without_the_coupling_eV": 0.35, "r²SCAN_gap_with_the_coupling_eV": 0.13, "valence_top_at": "Γ", "conduction_bottom_at": "Γ", "valence_spin_splitting_meV": 0, "conduction_spin_splitting_meV": 0, "conduction_spin_splitting_coefficient_α_eV_Å": "under 0.05"}, "ground_state": {"method": "r²SCAN+rVV10", "program": "dft", "energy_above_hull_meV_per_atom": 5, "magnetic_order": "none"}, "notes_on_the_results": {"notes": ["In so narrow a gap the coupling may have inverted the bands, which this calculation doesn't check.", "Without the coupling, the valence edge at Γ is a threefold level. With it, the edge there is fourfold, counting spins, and a twofold level lies 709 meV lower. That is large beside the gap at that point, which is 131 meV with the coupling and 348 meV without it. So the bands are near an inversion, and it isn't counted as a split-off energy.", "Without the coupling, the conduction edge isn't a threefold level that lies clear of the other bands, so it gets no split-off energy.", "Spins at the valence edge: the band's two branches lie within 1 meV of each other. At Γ the level is fourfold, or nearly, so no one linear coefficient describes it.", "Spins at the conduction edge: the band's two branches lie within 1 meV of each other. Near Γ they have no splitting that is linear in k, or one with a coefficient under 0.05 eV Å.", "The remaining notes are on the crystal's structure and ground state.", "In r²SCAN+rVV10, a gap as narrow as this crystal's is often half the real one, or less."]}, "run_times": {"this_property": ["r²SCAN single point, 2 runs (16 atoms): 10 s (16 k-points) and 12 s (4×4×4 k-mesh) on 4 vCPUs (AMD EPYC).", "r²SCAN single point with band energies, 3 runs (16 atoms, 4×4×4 k-mesh): from 10 s (bands at 2 k-points) to 21 s (bands at 20 k-points) on 4 vCPUs (AMD EPYC), summing to 42 s.", "r²SCAN+SOC single point with band energies (16 atoms, 3×3×3 k-mesh, with a search for the band edges over many further k-points): 44 s on 16 vCPUs (AMD EPYC).", "Together these used 16 vCPU-minutes."]}}